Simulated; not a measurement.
{"formula": "Tl2AgNp2Se6", "space_group": "P-1", "property": "relaxed structure and formation energy", "method": {"name": "r²SCAN+rVV10", "program": "dft", "known_error": "On compounds of Pa to Cm in our tests, with or without rVV10, it missed over 50 measured formation enthalpies by 0.07 to 0.08 eV per atom and 147 volumes by 2.2% on average."}, "notes": ["A learned potential took the relaxation's first steps, and DFT finished it. No distortion of lower symmetry was looked for, except any that an order of spins or orbitals brings, so the crystal may be unstable against one.", "The values with spin–orbit coupling rest on a further run, with no atom moved and the spins started along c. All the others leave it out. With Pa to Cm we haven't tested the coupling's effect on the formation energy against measurement, and it can differ much between functionals and between programs.", "The hull is built from a list of measured and predicted phases of these elements, in the same method. Most of those were relaxed by a learned potential and then loosely by DFT, which in a few left the potential's cell as it was.", "In our tests the cohesive energies of 22 transition metals missed by 0.4 eV per atom on average, and a compound carries its elements' errors in proportion.", "In our tests the cohesive energies of Th to Cm missed by up to 1 eV per atom.", "Without spin–orbit coupling, which lowers free atoms of Tl, Pb, Bi and Po, the cohesive energy is too high.", "The states at the Fermi level are averaged over about 0.1 eV.", "A label such as Se1 counts that element's sites, in the structure's order.", "The formation energy is relative to hcp Tl, fcc Ag, α-Np and trigonal Se.", "Our list of phases has no other structure of this formula, so none was compared.", "A partly filled 5f shell has several states in r²SCAN, and a calculation can end in one that is up to 0.1 eV per atom above the lowest, with another gap and another ranking of the magnetic orders. An order of the 5f electrons can distort a crystal far more here than it really does: in our tests it strained a cubic one by 3.5%.", "The moments on neptunium are the spins alone, without the orbital moment, which opposes the spin and is usually as large or larger. The real moments on neptunium, and their order, may be quite different, or they may vanish.", "Neptunium has no stable isotope, so this crystal is radioactive.", "r²SCAN+rVV10 can give a metal moments that are too large, or that the real one lacks, and can choose the wrong order."], "caution": "Some of these results are doubtful; see the notes after them.", "structure": {"cell": {"a": 6.965, "b": 6.995, "c": 7.977, "alpha": 73.21, "beta": 80.91, "gamma": 62}, "sites": [["Tl", "2i", 0.3275, 0.8373, 0.4964], ["Ag", "1a", 0, 0, 0], ["Np", "2i", 0.3342, 0.332, 0.001], ["Se", "2i", 0.0105, 0.7348, 0.8048], ["Se", "2i", 0.3379, 0.0646, 0.7948], ["Se", "2i", 0.3568, 0.564, 0.2251]], "relaxed_in": "r²SCAN+rVV10", "before_relaxation": {"source": "a calculated one from the Alexandria database", "space_group": "C2/m", "cell": {"a": 6.968, "b": 12.387, "c": 8.129, "beta": 105.58}, "sites": [["Tl", "4g", 0, 0.1597, 0], ["Ag", "2c", 0, 0, 0.5], ["Np", "4h", 0, 0.3349, 0.5], ["Se", "4i", 0.2793, 0, 0.3033], ["Se", "8j", 0.2409, 0.1792, 0.7061]]}}, "values": {"formation_energy_eV_per_atom": -0.963, "energy_above_hull_meV_per_atom": 94, "cohesive_energy_eV_per_atom": 4.05, "band_gap_eV": 0.0, "states_at_fermi_level_per_eV_per_atom": 0.62, "unenhanced_sommerfeld_coefficient_mJ_per_K2_per_mol_of_atoms": 1.46, "density_g_per_cm3": 7.4, "volume_Å3_per_atom": 29.86, "magnetic_order": "antiferromagnetic", "kind_of_order_is_decided_in_this_method": true, "net_moment_μB_per_formula_unit": 0.0, "formation_energy_with_spin_orbit_eV_per_atom": -0.934, "band_gap_with_spin_orbit_eV": 0.0, "states_at_fermi_level_with_spin_orbit_per_eV_per_atom": 0.67, "dimensions_of_bonding": 3, "is_polar": false, "nearest_neighbours_Å": {"Ag–Se": 2.72, "Np–Se": 2.8, "Tl–Se": 3.13}, "neighbours": {"Tl": "6 Se at 3.13 to 3.36 Å [TlSe₆ octahedron, angles 75 to 105°]", "Ag": "6 Se (2 at 2.72, 2 at 2.79 and 2 at 3.14 Å) [AgSe₆ octahedron, uneven bonds, angles 86 to 94°]", "Np": "6 Se at 2.80 to 2.86 Å [NpSe₆ octahedron, angles 86 to 95°]", "Se1": "1 Ag at 2.72 Å, 2 Np at 2.80 and 2.84 Å and 2 Tl at 3.19 and 3.36 Å", "Se2": "1 Ag at 2.79 Å, 2 Np at 2.81 and 2.86 Å and 2 Tl at 3.19 and 3.25 Å", "Se3": "2 Np at 2.80 and 2.81 Å (91° apart), 2 Tl at 3.13 and 3.20 Å and 1 Ag at 3.14 Å"}, "shortest_distances_of_other_pairs_Å": {"Ag–Np": 3.99, "Np–Np": 3.99}, "lowest_mixture_of_other_formulas": [{"formula": "Tl4NpSe4", "space_group": "C2/m", "share_of_atoms": 0.409, "formation_energy_eV_per_atom": -0.881, "structure_is_from": "Alexandria"}, {"formula": "Np2Se5", "space_group": "P4_2/nmc", "share_of_atoms": 0.318, "formation_energy_eV_per_atom": -1.431, "structure_is_from": "the Materials Project"}, {"formula": "Ag2Se", "space_group": "P2_12_12_1", "share_of_atoms": 0.136, "formation_energy_eV_per_atom": -0.125, "structure_is_from": "the Materials Project"}, {"formula": "NpSe2", "space_group": "Pbcm", "share_of_atoms": 0.136, "formation_energy_eV_per_atom": -1.643, "structure_is_by_analogy": true}], "energy_above_that_mixture_meV_per_atom": 94}, "notes_on_the_results": {"notes": ["The crystal's relaxation began in space group C2/m with 11 atoms in the primitive cell, and didn't keep that symmetry.", "Through its 6 Se, Tl shares edges with 3 Tl, 2 Ag and 4 Np, and corners with 2 Ag and 4 Np. Through its 6 Se, Ag shares edges with 4 Tl and 6 Np, and corners with 4 Tl. Through its 6 Se, Np shares edges with 4 Tl, 3 Ag and 3 Np, and corners with 4 Tl.", "The pattern of the opposed spins is in doubt, since the order that was lowest in rougher runs seems to lack a change of structure by which the ground state gained.", "Against the structure on which the magnetic orders were first compared, the lowest one's relaxation strains the crystal by up to 3.0% and shifts atoms by up to 0.15 Å.", "Its Fermi level lies about 0.2 eV below a gap of about 0.8 eV, with 1 hole between them for every 11 atoms. r²SCAN puts the filled 5f levels of neptunium too high and the empty ones too low, which can close a gap."]}, "run_times": {"relaxation_and_ground_state": ["The learned potential PET-OMat, first guess at the structure, which DFT may not use (11 atoms): 8 s on 4 vCPUs (AMD EPYC).", "r²SCAN+rVV10 single point (11 atoms, 30 k-points, spin-polarised): 2.5 min on 4 vCPUs (Intel Xeon).", "r²SCAN+rVV10 single point, 18 runs (spin-polarised, light settings): from 29 s (11 atoms, 128 k-points) to 23 min (22 atoms, 48 k-points) on 16 vCPUs (Intel Xeon), summing to 1.7 h.", "r²SCAN+rVV10 single point (11 atoms, 294 k-points, spin-polarised): 20 min on 32 vCPUs (Intel Xeon).", "r²SCAN+rVV10 relaxation, 9 runs (spin-polarised): from 4.3 min (11 atoms, 288 k-points, 2 steps) to 79 min (22 atoms, 72 k-points, 12 steps) on 16 vCPUs, summing to 4.7 h.", "r²SCAN+rVV10 relaxation (22 atoms, 36 k-points, spin-polarised, 17 steps): 59 min on 32 vCPUs (Intel Xeon).", "r²SCAN+rVV10 relaxation, with its SCF unconverged (22 atoms, 36 k-points, spin-polarised): 6.4 min on 16 vCPUs (Intel Xeon).", "r²SCAN+rVV10 single point with band energies (11 atoms, 294 k-points, bands at 403 k-points, spin-polarised): 18 min on 16 vCPUs (Intel Xeon).", "r²SCAN+rVV10 single point with density of states (11 atoms, 60 k-points, 480-point k-mesh for the density of states, spin-polarised): 4.9 min on 16 vCPUs (Intel Xeon).", "r²SCAN+rVV10+SOC single point with density of states (11 atoms, 60 k-points, 480-point k-mesh for the density of states): 31 min on 16 vCPUs (Intel Xeon).", "Together these used 161 vCPU-hours."]}}